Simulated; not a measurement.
{"capacitor": "A film of tetragonal (P4mm) PbZr₀.₅Ti₀.₅O₃ (001), 16 cation planes thick, ending in (Zr,Ti)O₂ below and PbO above, at the polar bulk's lattice, between VN(001) electrodes", "model": "It's a periodic stack at 0 K, which starts as one domain with abrupt, coherent interfaces, though the search may move their outermost anions. One slab of the electrode joins the film's top to the next image's bottom, which shorts the capacitor. The cell's area is 31.8 Å², each plane has 2 of the film's cations, and the electrodes are strained onto it. The alloy is one ordered arrangement, with the same composition in every layer, so its gap can differ from a random alloy's. All but three planes at each face of the film move sideways as one, so in its middle the octahedra can't tilt, nor the film polarise in its plane. Each electrode is centred on the fourfold axis of a simple perovskite's cell, and the stack is held to whatever symmetry it has.", "method": "Plane-wave PAW DFT in VASP 6.6.1 at 520 eV, with 6 irreducible k-points, Gaussian smearing of 0.15 eV and no spin. For each face the learned potential PET-MAD proposed structures, from the registries that keep a simple perovskite's fourfold axis, at one orientation of the electrode. The whole stack's atoms and its third cell vector were then relaxed in r²SCAN+rVV10, with PET-MAD proposing the steps. Every other method is a single point on that structure. A barrier is the distance from the Fermi level to the film's band edge, extrapolated to its outermost cations along the straight line of the electrostatic potential at its middle's atoms, whose slope is the field. In a polar (001) fluorite that line is fitted with a tail from each face, which falls to 31% a plane, so its field is the one that the middle would have without the faces' distortions. r²SCAN+rVV10's edges are those of a crystal that repeats the film's middle, on a Γ-centred mesh and without spin–orbit coupling. Each other method's edges are those, moved by its difference from r²SCAN+rVV10 in the bulk. r²SCAN+rVV10, PBEsol, LDA and RPBE, whose gaps are too small, are each self-consistent in the whole stack. The values with HSE06's edges keep r²SCAN+rVV10's potential and Fermi level in the stack. HSE06's shift of the bulk's edges is calculated with the PAW file Pb_d, and everything else with Pb_d_GW. The polarisation is the Berry phase of the crystal that repeats the middle, and the displacement field adds the electrons' response to the film's field, by PBEsol's optical permittivity. A layer's offset is null where it lacks a fifth or more of the bulk's anions. A contact is a pair within 1.2 times the sum of its covalent radii, and isn't a bond where anions lie between two metals.", "known_errors": "These ideal interfaces miss our marks against measured ones, which are rough, oxidised and full of defects. Our 52 barriers with HSE06's edges are a mean of 0.6 eV (28%) off, counting three that we couldn't calculate as wholly wrong, and their changes between electrodes 0.47 eV (94%), with 71% of signs right. In GaN the Fermi level always came out too near the valence band, by up to 1.2 eV. In our own tests, HSE06 in the whole stack differed from its edges alone by a mean of 0.15 eV, and by up to 0.7 (25%). An electrode twice as thick moved two stacks' barriers by up to 0.07 eV (3%), and Quantum ESPRESSO matched VASP's PBEsol barriers to a mean of 0.01 eV (under 1%). The barriers' changes on switching also miss our mark. Eight are a mean of 0.7 eV (130%) from measured ones, which is worse than guessing no change. SrRuO₃'s screening length on BaTiO₃ is 2.1 and 3.4 times two measured ones. An electrode twice as thick moved two stacks' changes by 0.05 eV (14 and 10%). The four built-in voltages that we checked against measurements were a mean of 1.3 V (about 190%) off, and two had the wrong sign. These energies have no measured values to be checked against. Faces of nearly the same energy can have very different barriers, and the search can miss a lower one. Between HfO₂, Hf₀.₅Zr₀.₅O₂ and ZrO₂ on one electrode, beyond the usual shift between those films, 30% of the barriers differed by over 0.25 eV (14% of their mean), and the worst by 2.5 eV, which can reverse the change on switching. So such a difference may come from the face that was found, and not from the film or electrode.", "doubts": ["Some of these results are doubtful; see the notes after them."], "the_film's_bulk": {"lattice": "stress-free", "atoms_in_its_cell": 10, "that_cell's_r²SCAN+rVV10_edges_A": [5.64, 5.64, 4.257], "angles_deg": [90.0, 90.0, 90.0], "gaps_eV": {"r²SCAN+rVV10": 2.8, "PBEsol": 2.39, "LDA": 2.34, "RPBE": 2.49, "TASK": 3.41, "HSE06": 3.51}, "the_polar_phase's_r²SCAN+rVV10_polarisation_across_the_film_uC_per_cm2": 84.5, "its_PBEsol_optical_permittivity": 6.25}, "the_electrodes": {"crystal": "rock-salt VN", "face": "VN(001)", "r²SCAN+rVV10_bulk_a_b_c_A": [4.097, 4.097, 4.097], "principal_strains_to_fit_the_film_percent": [-2.7, -2.7], "atomic_planes": 5, "atoms_in_its_first_plane": {"N": 4, "V": 4}}, "on_switching": {"about": "Each electrode starts from one registry in both polarities, but this stack has no rotation axis to hold it, so its faces can slide and distort as they relax. The effective screening length is ε₀ times the barrier's change over the displacement field's, and is negative where that bonding outweighs the imperfect screening.", "the_bottom_electrode": {"electron_barrier_with_the_polarisation_pointing_away_less_towards_it_eV": {"the_methods_agree_in_sign": "yes", "PBEsol_on_a_finer_k-mesh": 0.53, "r²SCAN+rVV10_with_spin": 0.98}}, "the_top_electrode": {"electron_barrier_with_the_polarisation_pointing_away_less_towards_it_eV": {"the_methods_agree_in_sign": "yes", "PBEsol_on_a_finer_k-mesh": -0.13, "r²SCAN+rVV10_with_spin": -0.24}}, "built-in_voltage_as_the_top's_electron_barrier_less_the_bottom's_interpolated_to_no_displacement_field_V": {"the_methods_agree_in_sign": "too close to tell"}, "mean_of_the_two_electron_barriers_upwards_less_downwards_eV": {"r²SCAN+rVV10": 0.52, "PBEsol": 0.38, "LDA": 0.34, "RPBE": 0.39, "the_methods_agree_in_sign": "yes"}, "energy_polarised_upwards_less_downwards_J_per_m2": {"r²SCAN+rVV10": -0.22, "PBEsol": -0.2, "LDA": -0.03, "RPBE": -0.58, "the_methods_agree_in_sign": "yes", "PBEsol_on_a_finer_k-mesh": -0.21, "r²SCAN+rVV10_with_spin": -0.11}, "r²SCAN+rVV10_voltage_on_the_top_electrode_that_would_make_both_equally_stable_to_first_order_V": 0.14}, "polarised_upwards": {"outcome": "It stays polar, with 98% of the bulk's polarisation across its middle.", "between_the_outermost_cation_planes_A": 31.93, "barriers_at_the_bottom_and_top_eV": {"HSE06's edges on r²SCAN+rVV10's line-up": {"for_electrons": [0.88, 0.61], "for_holes": [2.64, 2.91]}, "r²SCAN+rVV10": {"for_electrons": [0.57, 0.31], "for_holes": [2.23, 2.5]}, "PBEsol": {"for_electrons": [0.38, 0.17], "for_holes": [2.01, 2.23]}, "LDA": {"for_electrons": [0.35, 0.12], "for_holes": [1.99, 2.22]}, "RPBE": {"for_electrons": [0.44, 0.15], "for_holes": [2.05, 2.34]}, "PBEsol_on_a_finer_k-mesh": {"for_electrons": [0.39, 0.2], "for_holes": [2.0, 2.2]}, "r²SCAN+rVV10_with_spin": {"for_electrons": [0.82, 0.25], "for_holes": [1.99, 2.55]}}, "upward_field_in_the_film_MV_per_cm": {"r²SCAN+rVV10": -0.8, "PBEsol": -0.7, "LDA": -0.7, "RPBE": -0.9}, "r²SCAN+rVV10_in_the_middle": {"upward_polarisation_of_its_structure_at_no_field_uC_per_cm2": 82.4, "upward_displacement_field_uC_per_cm2": 82.0, "strain_across_the_film_percent": -0.3}, "r²SCAN+rVV10_cation_planes_from_the_bottom": {"height_A": [0.0, 2.3, 4.22, 6.56, 8.47, 10.81, 12.72, 15.06, 16.96, 19.3, 21.21, 23.55, 25.45, 27.77, 29.68, 31.93], "cations'_offset_above_their_layer's_anions_A": [0.39, 0.44, 0.35, 0.47, 0.35, 0.47, 0.35, 0.47, 0.35, 0.47, 0.35, 0.46, 0.35, 0.44, 0.37, 0.38], "that_offset_in_the_bulk_A": [0.36, 0.48, 0.36, 0.48, 0.36, 0.48, 0.36, 0.48, 0.36, 0.48, 0.36, 0.48, 0.36, 0.48, 0.36, 0.48], "states_at_the_Fermi_level_per_eV_and_cation": [0.091, 0.0041, 0.00072, 0.00021, 2e-05, 3.9e-05, 2.4e-06, 4.1e-05, 6.2e-06, 0.00021, 6.9e-05, 0.0015, 0.0015, 0.016, 0.017, 0.27], "cations'_mean_Bader_charge_e": [2.43, 1.4, 2.46, 1.4, 2.46, 1.4, 2.46, 1.4, 2.46, 1.4, 2.46, 1.4, 2.46, 1.4, 2.46, 0.97]}, "r²SCAN+rVV10_interfaces": {"bottom": {"outermost_cations_to_the_electrode's_first_plane_A": 2.39, "that_plane's_buckling_A": 0.24, "outermost_non-metals'_heights_beyond_those_cations_A": {"O": [0.38, 0.38, 0.39, 0.39]}, "contacts_from_the_film_to_the_electrode": [{"pair": "O–V", "per_nm2": 12.6, "shortest_and_mean_A": [2.0, 2.0]}, {"pair": "Ti–N", "per_nm2": 3.1, "shortest_and_mean_A": [2.25, 2.25]}, {"pair": "Zr–N", "per_nm2": 3.1, "shortest_and_mean_A": [2.37, 2.37]}, {"pair": "Ti–V", "per_nm2": 12.6, "shortest_and_mean_A": [3.08, 3.09]}, {"pair": "Zr–V", "per_nm2": 12.6, "shortest_and_mean_A": [3.13, 3.14]}], "Bader_charge_of_the_electrode's_nearer_half_e_per_nm2": 2.13, "outermost_non-metals'_mean_Bader_charges_e": {"O": -1.25}, "search": "Of 8 structures relaxed on PET-MAD, no other was distinct and low enough to try in DFT."}, "top": {"outermost_cations_to_the_electrode's_first_plane_A": 2.7, "that_plane's_buckling_A": 0.46, "outermost_non-metals'_heights_beyond_those_cations_A": {"O": [-0.46, -0.29]}, "contacts_from_the_film_to_the_electrode": [{"pair": "Pb–V", "per_nm2": 6.3, "shortest_and_mean_A": [2.84, 2.84]}], "Bader_charge_of_the_electrode's_nearer_half_e_per_nm2": -0.29, "outermost_non-metals'_mean_Bader_charges_e": {"O": -1.22}, "search": "Of 8 structures relaxed on PET-MAD, no other was distinct and low enough to try in DFT."}}, "r²SCAN+rVV10_structure": {"formula": "Ti8O48Zr8Pb16N20V20", "cell_A": [[5.64, 0.0, 0.0], [0.0, 5.64, 0.0], [1.41, -1.41, 45.409]], "only_these_atoms_are_printed": "those from 0.7 Å inside the outermost cations' planes to 3.7 Å outside", "atoms_x_y_z_A": "N 5.63 0.01 -2.46; N 2.81 2.83 -2.46; V 1.35 1.47 -2.40; N 2.82 0.00 -2.39; V 4.24 4.22 -2.39; V 1.37 4.18 -2.38; V 4.28 1.45 -2.38; N 5.62 2.84 -2.23; O 1.35 1.47 -0.39; O 4.26 4.20 -0.39; O 1.36 4.20 -0.38; O 4.26 1.46 -0.38; Zr 2.80 0.02 -0.02; Ti 5.63 2.83 0.02; O 0.24 2.58 31.47; O 2.49 0.33 31.64; Pb 0.13 0.12 31.93; Pb 2.70 2.69 31.93; N 4.23 4.23 34.34; N 1.41 4.23 34.48; N 4.23 1.41 34.48; N 1.41 1.41 34.64; V 5.59 5.60 34.76; V 2.86 2.87 34.76; V 2.85 5.61 34.79; V 5.60 2.86 34.80"}}, "polarised_downwards": {"outcome": "It stays polar, with 98% of the bulk's polarisation across its middle.", "between_the_outermost_cation_planes_A": 31.52, "barriers_at_the_bottom_and_top_eV": {"HSE06's edges on r²SCAN+rVV10's line-up": {"for_electrons": [0.31], "for_holes": [3.37, 3.2]}, "r²SCAN+rVV10": {"for_electrons": [-0.17, 0.0], "for_holes": [2.97, 2.79]}, "PBEsol": {"for_electrons": [-0.19, -0.01], "for_holes": [2.58, 2.4]}, "LDA": {"for_electrons": [-0.2, -0.02], "for_holes": [2.53, 2.35]}, "RPBE": {"for_electrons": [-0.18, 0.0], "for_holes": [2.67, 2.49]}, "PBEsol_on_a_finer_k-mesh": {"for_electrons": [-0.14, 0.06], "for_holes": [2.52, 2.32]}, "r²SCAN+rVV10_with_spin": {"for_electrons": [-0.16, 0.01], "for_holes": [2.96, 2.79]}}, "r²SCAN+rVV10_in_the_middle": {"upward_polarisation_of_its_structure_at_no_field_uC_per_cm2": -83.2, "upward_displacement_field_uC_per_cm2": -82.8, "strain_across_the_film_percent": -0.1}, "r²SCAN+rVV10_cation_planes_from_the_bottom": {"height_A": [0.0, 1.79, 4.13, 6.02, 8.36, 10.26, 12.59, 14.5, 16.84, 18.75, 21.1, 23.01, 25.36, 27.27, 29.61, 31.52], "cations'_offset_above_their_layer's_anions_A": [-0.18, -0.44, -0.31, -0.45, -0.34, -0.46, -0.35, -0.47, -0.36, -0.48, -0.36, -0.49, -0.36, -0.49, -0.38, -0.59], "that_offset_in_the_bulk_A": [-0.36, -0.48, -0.36, -0.48, -0.36, -0.48, -0.36, -0.48, -0.36, -0.48, -0.36, -0.48, -0.36, -0.48, -0.36, -0.48], "states_at_the_Fermi_level_per_eV_and_cation": [0.18, 0.048, 0.5, 0.022, 0.27, 0.0099, 0.18, 0.0062, 0.13, 0.005, 0.11, 0.0068, 0.11, 0.019, 0.13, 0.13], "cations'_mean_Bader_charge_e": [2.2, 1.38, 2.44, 1.39, 2.45, 1.4, 2.45, 1.4, 2.45, 1.4, 2.45, 1.4, 2.45, 1.39, 2.43, 1.3]}, "r²SCAN+rVV10_interfaces": {"bottom": {"outermost_cations_to_the_electrode's_first_plane_A": 2.06, "that_plane's_buckling_A": 0.24, "outermost_non-metals'_heights_beyond_those_cations_A": {"O": [-0.19, -0.18, -0.17, -0.17]}, "contacts_from_the_film_to_the_electrode": [{"pair": "Ti–N", "per_nm2": 3.1, "shortest_and_mean_A": [2.04, 2.04]}, {"pair": "O–V", "per_nm2": 12.6, "shortest_and_mean_A": [2.13, 2.24]}, {"pair": "Zr–N", "per_nm2": 3.1, "shortest_and_mean_A": [2.17, 2.17]}, {"pair": "Ti–V", "per_nm2": 12.6, "shortest_and_mean_A": [2.76, 2.84]}, {"pair": "Zr–V", "per_nm2": 12.6, "shortest_and_mean_A": [2.83, 2.91]}], "Bader_charge_of_the_electrode's_nearer_half_e_per_nm2": -0.09, "outermost_non-metals'_mean_Bader_charges_e": {"O": -1.3}, "search": "Of 8 structures relaxed on PET-MAD, no other was distinct and low enough to try in DFT."}, "top": {"outermost_cations_to_the_electrode's_first_plane_A": 2.73, "that_plane's_buckling_A": 0.72, "outermost_non-metals'_heights_beyond_those_cations_A": {"O": [0.51, 0.66]}, "contacts_from_the_film_to_the_electrode": [{"pair": "O–V", "per_nm2": 6.3, "shortest_and_mean_A": [1.71, 1.74]}, {"pair": "Pb–V", "per_nm2": 6.3, "shortest_and_mean_A": [3.01, 3.01]}], "Bader_charge_of_the_electrode's_nearer_half_e_per_nm2": 2.55, "outermost_non-metals'_mean_Bader_charges_e": {"O": -1.14}, "search": "Of 8 structures relaxed on PET-MAD, no other was distinct and low enough to try in DFT."}}, "r²SCAN+rVV10_structure": {"formula": "O48Pb16Ti8Zr8N20V20", "cell_A": [[5.64, 0.0, 0.0], [0.0, 5.64, 0.0], [1.41, -1.41, 44.766]], "only_these_atoms_are_printed": "those from 0.7 Å inside the outermost cations' planes to 3.7 Å outside", "atoms_x_y_z_A": "V 4.24 4.21 -2.19; V 1.41 1.41 -2.16; N 2.83 5.63 -2.13; N 0.00 2.82 -2.07; N 0.00 5.63 -1.99; N 2.83 2.82 -1.99; V 1.40 4.21 -1.96; V 4.25 1.42 -1.96; Ti 0.01 2.81 -0.04; Zr 2.82 5.64 0.04; O 4.28 1.45 0.17; O 1.37 4.18 0.17; O 1.37 1.45 0.18; O 4.28 4.18 0.19; Pb 5.63 0.02 31.52; Pb 2.80 2.83 31.52; O 2.82 5.64 32.03; O 0.02 2.80 32.18; V 2.81 0.01 33.81; V 5.63 2.83 33.89; N 4.23 4.23 34.30; N 1.44 1.38 34.31; N 1.45 4.21 34.31; N 4.25 1.37 34.31; V 0.03 5.59 34.52; V 2.87 2.79 34.52"}}, "notes_on_the_results": {"doubts": ["With the film polarised upwards, spin moves r²SCAN+rVV10's barriers by up to 0.244 eV (8.7% of its gap), and the voltage across the film from -0.269 to -0.565 V (by 111%).", "With the film polarised upwards, in PBEsol, LDA and RPBE a band edge at a face is within 0.3 eV of the Fermi level or past it, which may pin those methods there.", "With the film polarised downwards, in r²SCAN+rVV10 a band edge at a face is past the Fermi level, so carriers have spilled into the film and fill its middle. ", "With the film polarised downwards, the top face's electron barrier hardly rises from PBEsol to r²SCAN+rVV10, though the gap does, so electrons in the film probably pin it, and its value with HSE06's edges may be too high.", "Spin moves one of its differences of energy by 0.23 eV a cell (by 52%), as is shown beside it."]}, "run_times": ["r²SCAN+rVV10 relaxation of the film's bulk crystal in VASP (10 atoms): 1,257 s on 32 vCPUs (AMD EPYC).", "r²SCAN+rVV10, PBEsol, LDA, RPBE, TASK band edges of the film's bulk crystal in VASP (10 atoms): 85 s on 32 vCPUs (Intel Xeon).", "r²SCAN+rVV10, HSE06 band edges of the film's bulk crystal in VASP (10 atoms): 693 s on 32 vCPUs (Intel Xeon).", "r²SCAN+rVV10 Berry phases and PBEsol optical permittivity of the film's bulk crystal in VASP (10 atoms): 936 s on 32 vCPUs (AMD EPYC).", "r²SCAN+rVV10 relaxation of an electrode's bulk crystal in VASP (8 atoms): 736 s on 16 vCPUs (AMD EPYC).", "search for an interface's structure with the learned potential PET-MAD, 4 runs (74 to 76 atoms): 38 to 173 s each on 8 vCPUs (AMD EPYC).", "first relaxation of a capacitor with the learned potential PET-MAD, 2 runs (120 atoms): 36 to 38 s each on 8 vCPUs (AMD EPYC).", "r²SCAN+rVV10 relaxation of a capacitor in VASP, with steps from PET-MAD, 9 runs (120 atoms): 5,646 to 10,994 s each on 32 vCPUs (AMD EPYC, Intel Xeon).", "r²SCAN+rVV10 single point of a capacitor in VASP, with Bader charges by critic2, 4 runs (120 atoms): 1,450 to 2,752 s each on 32 vCPUs (AMD EPYC, Intel Xeon).", "PBEsol, LDA, RPBE single points of a capacitor in VASP, 2 runs (120 atoms): 1,655 to 1,975 s each on 32 vCPUs (Intel Xeon).", "PBEsol single point of a capacitor in VASP, 2 runs (120 atoms): 1,747 to 2,022 s each on 32 vCPUs (AMD EPYC).", "r²SCAN+rVV10 single point of a capacitor with spin in VASP, 2 runs (120 atoms): 5,727 to 7,103 s each on 32 vCPUs (AMD EPYC).", "single points of a capacitor in VASP, with no result, 2 runs: 1,915 to 2,034 s each on 32 vCPUs (AMD EPYC, Intel Xeon).", "r²SCAN+rVV10 band edges and Berry phase of a crystal that repeats the film's middle in VASP, 2 runs (10 atoms): 109 to 159 s each on 32 vCPUs (AMD EPYC).", "r²SCAN+rVV10 single point of a capacitor with spin in VASP, with no result: 19,716 s on 32 vCPUs (AMD EPYC)."]}